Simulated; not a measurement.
{"material": "amorphous SiO₂/largely crystalline HfO₂ with an oxide layer of 50% Dy and 50% Li", "family": "dipole layers between amorphous silica and largely crystalline hafnia", "design": {"dopant": "Li", "codopant": "Dy", "share": 50}, "added_cations_1e14_per_cm2": {"Dy": 3.63, "Li": 3.63}, "method": "Learned potentials made this structure. NEP89 quenched the two films, and PET-MAD relaxed them, and then, with every mass set to 25 u, melted the middle of the stack at 5000 K, held it at 3200 K for 4.5 ps, cooled it to 1400 K in 9 ps and then to 100 K, and relaxed it. r²SCAN in our DFT code at 500 eV (PAW, Γ point, dipole correction) then relaxed it for up to 12 steps, towards 0.12 eV/Å. Atoms tagged 0 stayed where the potentials put them, and those tagged 2 moved as one body. The undoped stacks' and crystalline oxides' values were calculated beforehand in our DFT code, with the same PAW files. A threshold shift is the vacuum step of a blank, which is the same stack with a layer of HfO₂, less this stack's. The learned potential is poor for open 4f shells, so it melted Y in place of Dy, and only the DFT relaxation tells the two apart. There Dy is trivalent, with its 4f electrons held in the core, so their levels are left out of the gap.", "check_against_measurements": "This method missed its check: for six elements, differences between mean shifts were 0.32 V off, where 0.25 was allowed and predicting no change gives 0.44. That supports a large change's direction, and not its size. The other quantities are unchecked. Measured with Dy alone, in other stacks: about −0.25 V from a 1 nm cap, of which an unknown share reached the interface (Van Elshocht et al., Journal of Vacuum Science and Technology B 27, 209, 2009). No measured shift was compared for Li.", "limits": "There is no silicon channel, gate metal or fixed charge, and the layer was put at the interface by hand. The potentials have no explicit long-range electrostatics. PET-MAD's energies favour large dipoles more than r²SCAN's do, so it probably exaggerates differences between layers. The slab's free faces can set its gap. The melt's height is fixed by an assumed volume for each oxide, which the added thickness mostly repeats.", "note": "This is one small glass. Its step scatters from glass to glass by 0.6 to 1.2 V, depending on the layer, so only the mean of many is a prediction. A state's shares are as our DFT code divides it among the atoms, and another division would give other shares.", "caution": "Some of these results are doubtful; see the notes after them.", "zero_of_the_shifts": "The blank only adds HfO₂ to HfO₂, which should shift nothing, yet its vacuum step lies 0.26 ± 0.05 V from that of the stack with no layer, for an unknown cause. So the zero of these shifts is unsure by about that much, and those from the blank were mostly more negative than the measured ones.", "threshold_shift_of_all_cells_V": {"mean": -0.614, "standard_error": 0.071, "cells": 128, "mean_from_the_stack_with_no_layer": -0.349}, "r2SCAN": {"vacuum_step_hafnia_less_silica_eV": -0.736, "slab_gap_eV": 4.413, "highest_filled_state_shares": {"Si": 0.0, "O": 0.95, "Hf": 0.04, "Dy": 0.0, "Li": 0.0}, "lowest_empty_state_shares": {"Si": 0.0, "O": 0.46, "Hf": 0.52, "Dy": 0.01, "Li": 0.0}, "threshold_shift_V": -1.356, "largest_force_left_eV_per_angstrom": 0.107, "dopants": {"Dy": {"effective_coordination_number": 4.74, "oxygen_bond_angstrom": 2.222, "share_of_its_oxygens_on_Si": 0.63, "share_of_its_oxygens_on_Hf": 0.47}, "Li": {"effective_coordination_number": 3.19, "oxygen_bond_angstrom": 1.979, "share_of_its_oxygens_on_Si": 0.43, "share_of_its_oxygens_on_Hf": 0.5}}, "Si_O_Si_bridges": 43, "oxygens_on_one_Si": 11, "O_O_bonds": 0}, "structure_from_the_learned_potentials": {"cell_angstrom": [10.5, 10.5, 28.0], "elements": "Si O Si Si Si O O O O Si O O Si O O O O O Si O O Si O O Si Si O Si O Si O O O O Si O O Si O Si O O O Si Si O Si Si Si O Si O O O Si O O O O O O O O Si O O O O O Si O O O Hf Hf Hf Hf Hf Hf O Hf O Hf O O O O O Hf Hf O O O O Hf O O O Hf O O O O O Hf O O O O Hf Hf Hf Hf O O O O O O O O Hf O Hf O O O Hf O O O O Hf O O O O Hf O Hf O O Hf O Dy O O O O O Dy Li Li O O Li Li Dy Dy O", "tags": "1111011000111011111000110010011000100100011110010011110001100100001101111212212111112121222112222111121212112122121122111121122111221122222212221111111111111111", "positions_angstrom": [[9.729, 7.577, 11.459], [0.142, 8.667, 12.162], [6.829, 7.397, 11.717], [2.223, 7.126, 9.273], [8.864, 7.868, 6.186], [7.735, 0.978, 11.901], [1.422, 5.772, 9.601], [5.533, 2.681, 6.523], [7.373, 4.471, 5.883], [2.384, 2.802, 8.739], [3.507, 8.853, 12.797], [9.581, 4.046, 10.006], [4.865, 8.532, 13.706], [10.433, 10.126, 8.414], [5.929, 1.448, 9.977], [8.6, 1.375, 9.522], [9.336, 8.07, 9.941], [3.336, 1.736, 9.55], [8.029, 7.446, 9.224], [9.747, 3.645, 5.234], [7.304, 3.575, 8.327], [9.928, 2.061, 5.614], [6.331, 5.873, 11.969], [4.268, 9.942, 10.324], [4.35, 5.27, 8.643], [6.373, 3.944, 7.034], [2.409, 8.114, 10.544], [0.784, 9.171, 7.402], [3.167, 4.187, 8.524], [0.651, 4.751, 13.531], [10.195, 6.069, 11.322], [6.188, 0.344, 5.504], [8.029, 0.079, 7.35], [1.421, 7.861, 8.088], [0.483, 4.789, 10.516], [2.064, 2.247, 7.276], [4.922, 0.519, 7.857], [5.874, 4.43, 11.356], [10.311, 8.581, 6.265], [8.949, 4.845, 6.016], [3.718, 6.763, 8.723], [2.034, 0.098, 11.64], [6.035, 8.512, 12.581], [8.555, 4.503, 8.874], [4.61, 0.745, 9.418], [1.906, 10.106, 6.719], [2.13, 1.106, 6.142], [7.382, 1.743, 10.574], [5.07, 1.144, 6.357], [5.334, 5.141, 7.375], [5.032, 3.471, 14.03], [4.043, 4.343, 15.014], [6.526, 4.014, 14.399], [7.85, 5.854, 9.382], [7.746, 10.481, 5.744], [3.649, 1.097, 5.559], [9.071, 6.394, 5.511], [5.147, 4.8, 9.979], [4.804, 3.734, 12.398], [9.815, 1.931, 7.244], [0.899, 1.515, 5.144], [4.496, 0.252, 16.992], [9.45, 4.824, 7.573], [9.256, 0.728, 8.182], [8.181, 7.773, 7.671], [7.981, 8.925, 5.304], [2.616, 8.534, 15.788], [7.162, 3.366, 11.165], [8.751, 1.072, 5.027], [3.044, 9.421, 11.275], [6.768, 7.918, 10.161], [1.311, 3.153, 9.906], [5.27, 9.678, 14.797], [7.039, 9.112, 22.544], [6.941, 7.261, 18.574], [8.789, 6.528, 21.445], [5.287, 1.276, 21.442], [3.667, 5.407, 18.867], [5.287, 6.525, 21.446], [10.013, 8.524, 15.076], [7.427, 3.366, 18.709], [8.252, 8.904, 18.771], [9.182, 9.008, 16.764], [6.317, 7.519, 16.697], [1.786, 10.407, 22.913], [9.323, 3.754, 18.226], [0.042, 5.119, 20.966], [1.948, 6.346, 19.224], [0.038, 9.115, 22.545], [1.787, 6.526, 21.449], [0.035, 10.368, 20.961], [4.812, 1.928, 14.403], [1.828, 1.214, 19.231], [3.536, 10.364, 20.958], [0.038, 3.862, 22.547], [7.039, 2.389, 21.155], [1.786, 2.713, 22.97], [5.291, 6.449, 19.423], [1.948, 7.54, 17.397], [10.2, 0.108, 17.369], [6.632, 4.927, 17.845], [8.789, 7.964, 22.972], [7.649, 1.137, 14.521], [5.287, 10.405, 22.915], [4.622, 8.672, 16.644], [0.039, 7.645, 21.154], [6.794, 2.06, 17.387], [3.479, 3.832, 17.748], [8.786, 10.405, 22.919], [2.235, 4.004, 16.154], [8.789, 1.277, 21.444], [3.538, 9.112, 22.543], [6.994, 0.049, 18.663], [1.788, 7.966, 22.973], [3.009, 8.957, 18.324], [4.746, 7.233, 14.611], [7.04, 10.362, 20.959], [3.537, 7.638, 21.157], [3.837, 6.588, 17.185], [5.628, 9.016, 18.608], [8.73, 6.598, 16.656], [3.596, 0.26, 18.819], [0.038, 2.396, 21.152], [6.126, 0.998, 15.683], [0.073, 7.888, 17.949], [7.039, 7.639, 21.156], [8.785, 5.154, 22.916], [9.886, 5.78, 17.938], [1.068, 6.24, 13.96], [10.388, 1.739, 12.599], [5.288, 2.713, 22.969], [3.534, 5.112, 20.963], [0.065, 1.752, 18.308], [1.029, 2.66, 16.889], [7.036, 5.113, 20.961], [3.537, 2.39, 21.155], [5.286, 5.154, 22.919], [3.537, 3.861, 22.546], [8.79, 2.713, 22.972], [1.785, 1.278, 21.441], [7.379, 10.085, 16.692], [5.288, 7.964, 22.969], [7.038, 3.86, 22.544], [1.788, 5.156, 22.926], [1.338, 8.32, 13.968], [5.335, 1.177, 19.392], [8.662, 6.384, 19.371], [8.607, 1.426, 19.288], [1.144, 4.356, 11.977], [1.153, 5.597, 16.765], [8.528, 2.646, 13.295], [10.47, 0.021, 11.758], [10.101, 8.901, 19.564], [8.323, 7.531, 12.316], [9.594, 4.536, 13.858], [9.473, 6.477, 14.766], [7.374, 10.248, 13.174], [5.735, 5.589, 15.85], [1.799, 2.233, 12.148], [1.591, 3.581, 14.227]]}, "structure_after_r2SCAN": {"cell_angstrom": [10.5, 10.5, 28.0], "elements": "Si O Si Si Si O O O O Si O O Si O O O O O Si O O Si O O Si Si O Si O Si O O O O Si O O Si O Si O O O Si Si O Si Si Si O Si O O O Si O O O O O O O O Si O O O O O Si O O O Hf Hf Hf Hf Hf Hf O Hf O Hf O O O O O Hf Hf O O O O Hf O O O Hf O O O O O Hf O O O O Hf Hf Hf Hf O O O O O O O O Hf O Hf O O O Hf O O O O Hf O O O O Hf O Hf O O Hf O Dy O O O O O Dy Li Li O O Li Li Dy Dy O", "tags": "1111011000111011111000110010011000100100011110010011110001100100001101111212212111112121222112222111121212112122121122111121122111221122222212221111111111111111", "positions_angstrom": [[9.756, 7.532, 11.463], [0.18, 8.595, 12.185], [6.854, 7.342, 11.683], [2.217, 7.108, 9.268], [8.864, 7.868, 6.186], [7.731, 0.982, 11.911], [1.412, 5.758, 9.594], [5.533, 2.681, 6.523], [7.373, 4.471, 5.883], [2.384, 2.802, 8.739], [3.568, 8.71, 12.794], [9.593, 4.023, 9.999], [4.928, 8.34, 13.694], [10.433, 10.126, 8.414], [5.922, 1.427, 9.999], [8.595, 1.363, 9.521], [9.377, 8.026, 9.939], [3.328, 1.716, 9.56], [8.059, 7.428, 9.219], [9.747, 3.645, 5.234], [7.304, 3.575, 8.327], [9.928, 2.061, 5.614], [6.346, 5.826, 11.951], [4.28, 9.904, 10.314], [4.35, 5.27, 8.643], [6.373, 3.944, 7.034], [2.42, 8.072, 10.553], [0.784, 9.171, 7.402], [3.167, 4.187, 8.524], [0.774, 4.607, 13.54], [10.208, 6.019, 11.35], [6.188, 0.344, 5.504], [8.029, 0.079, 7.35], [1.421, 7.861, 8.088], [0.492, 4.759, 10.52], [2.064, 2.247, 7.276], [4.922, 0.519, 7.857], [5.889, 4.381, 11.342], [10.311, 8.581, 6.265], [8.949, 4.845, 6.016], [3.718, 6.763, 8.723], [2.104, 0.017, 11.704], [6.064, 8.456, 12.543], [8.564, 4.485, 8.876], [4.613, 0.723, 9.424], [1.906, 10.106, 6.719], [2.13, 1.106, 6.142], [7.383, 1.74, 10.577], [5.07, 1.144, 6.357], [5.334, 5.141, 7.375], [5.163, 3.217, 13.984], [4.191, 4.008, 15.047], [6.659, 3.782, 14.322], [7.872, 5.84, 9.387], [7.746, 10.481, 5.744], [3.649, 1.097, 5.559], [9.071, 6.394, 5.511], [5.128, 4.776, 9.985], [4.867, 3.617, 12.388], [9.815, 1.931, 7.244], [0.899, 1.515, 5.144], [4.615, -0.04, 16.998], [9.45, 4.824, 7.573], [9.256, 0.728, 8.182], [8.181, 7.773, 7.671], [7.981, 8.925, 5.304], [2.734, 8.215, 15.756], [7.186, 3.36, 11.101], [8.751, 1.072, 5.027], [3.099, 9.344, 11.299], [6.792, 7.899, 10.14], [1.305, 3.13, 9.893], [5.335, 9.438, 14.821], [7.149, 8.724, 22.512], [7.035, 6.936, 18.574], [8.899, 6.14, 21.414], [5.396, 0.888, 21.411], [3.769, 5.056, 18.835], [5.396, 6.137, 21.415], [10.091, 8.243, 15.05], [7.556, 3.054, 18.693], [8.356, 8.565, 18.74], [9.253, 8.674, 16.744], [6.402, 7.234, 16.706], [1.895, 10.019, 22.882], [9.447, 3.399, 18.153], [0.152, 4.731, 20.934], [2.067, 6.012, 19.187], [0.148, 8.726, 22.513], [1.896, 6.138, 21.418], [0.144, 9.98, 20.929], [5.01, 1.655, 14.295], [1.922, 0.862, 19.19], [3.645, 9.975, 20.927], [0.148, 3.474, 22.515], [7.148, 2.001, 21.123], [1.895, 2.324, 22.939], [5.402, 6.072, 19.388], [2.061, 7.178, 17.343], [10.298, -0.245, 17.352], [6.775, 4.59, 17.774], [8.899, 7.575, 22.94], [7.811, 0.897, 14.549], [5.396, 10.016, 22.884], [4.717, 8.388, 16.644], [0.148, 7.257, 21.123], [6.884, 1.751, 17.385], [3.527, 3.466, 17.759], [8.895, 10.017, 22.888], [2.341, 3.637, 16.131], [8.898, 0.889, 21.413], [3.648, 8.724, 22.512], [7.093, -0.274, 18.644], [1.897, 7.578, 22.942], [3.12, 8.616, 18.26], [4.884, 6.984, 14.52], [7.149, 9.974, 20.928], [3.646, 7.25, 21.126], [3.947, 6.223, 17.134], [5.718, 8.696, 18.623], [8.795, 6.301, 16.588], [3.703, -0.087, 18.807], [0.147, 2.008, 21.12], [6.257, 0.72, 15.67], [0.177, 7.519, 17.888], [7.148, 7.251, 21.124], [8.894, 4.766, 22.885], [9.947, 5.446, 17.841], [1.217, 6.084, 13.967], [10.458, 1.659, 12.548], [5.397, 2.324, 22.937], [3.644, 4.723, 20.932], [0.172, 1.411, 18.252], [1.132, 2.255, 16.776], [7.145, 4.725, 20.929], [3.646, 2.001, 21.124], [5.395, 4.766, 22.887], [3.646, 3.473, 22.515], [8.899, 2.325, 22.941], [1.894, 0.89, 21.41], [7.462, 9.772, 16.668], [5.398, 7.576, 22.938], [7.148, 3.472, 22.513], [1.897, 4.767, 22.894], [1.421, 8.155, 13.961], [5.438, 0.835, 19.375], [8.761, 6.007, 19.324], [8.714, 1.086, 19.251], [1.185, 4.302, 11.954], [1.25, 5.213, 16.738], [8.621, 2.491, 13.36], [10.597, -0.07, 11.809], [10.216, 8.521, 19.534], [8.339, 7.494, 12.291], [9.73, 4.384, 13.917], [9.561, 6.264, 14.742], [7.46, 10.132, 13.09], [5.855, 5.338, 15.806], [1.863, 2.181, 12.062], [1.737, 3.407, 14.142]]}, "notes_on_the_results": {"known_limit": "Where our DFT code holds a lanthanide's 4f shell in the core, it uses pslibrary's PAW files with an added f projector. That projector was set by agreement with VASP, so a repeat in VASP isn't wholly independent. "}, "run_times": ["melt and quench of 2 cells with the learned potential PET-MAD, 64 runs (160 atoms): 2,082 to 7,195 s each on 4 vCPUs (AMD EPYC, Intel Xeon).", "r²SCAN relaxation in our DFT code, 128 runs (160 atoms): 103 to 866 s each on 16 vCPUs (AMD EPYC, Intel Xeon).", "HSE06 single point in our DFT code, 4 runs (160 atoms): 633 to 886 s each on 16 vCPUs (AMD EPYC, Intel Xeon)."]}